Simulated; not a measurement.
{"formula": "AcZrSbO6", "space_group": "P-31c", "property": "Mössbauer parameters", "of": {"nucleus": "121Sb"}, "method": {"name": "r²SCAN", "program": "dft", "known_error": "In our tests its isomer shifts missed 16 measured ones by 0.5 mm/s on average, and its quadrupole couplings missed 83 measured ones of various elements, three of them Sb's, by 10% in the median."}, "notes": ["The parameters are for atoms at rest. Velocities are for the γ ray of 37.13 keV. The coupling is eQVzz, for the ground level's tabulated quadrupole moment Q of −543 mb (Stone, IAEA, INDC(NDS)-0833, 2021).", "The isomer shift is against InSb, from the density at the nucleus by a straight line that is fitted to the measured shifts of 16 sites. In our tests that line put InSb itself at +0.47 mm/s, and not at zero. How well it ranks similar crystals hasn't been tested.", "Spin–orbit coupling is left out, which can move the gradients at and beside Sb. In our tests it moved some heavy elements' by next to nothing, and Bi's in Bi₂Se₃ by over half.", "The remaining notes are on the crystal's structure and ground state.", "The gap in r²SCAN is typically 20 to 30% too narrow, by our tests."], "structure": {"cell": {"a": 5.448, "c": 10.641}, "sites": [["Ac", "2b", 0, 0, 0], ["Zr", "2c", "1/3", "2/3", 0.25], ["Sb", "2d", "2/3", "1/3", 0.25], ["O", "12i", 0.0155, 0.3818, 0.6449]], "relaxed_in": "r²SCAN", "starting_structure": "a calculated one from the Alexandria database"}, "values": {"sites": {"Sb": {"isomer_shift_mm_per_s": 8.22, "quadrupole_coupling_mm_per_s": -0.42, "Vzz_1e21_V_per_m2": 0.96, "asymmetry": 0, "Vzz_axis": "along c"}}}, "ground_state": {"method": "r²SCAN", "program": "dft", "energy_above_hull_meV_per_atom": 35, "magnetic_order": "none"}, "notes_on_the_results": {"notes": ["By Löwdin's projections, Sb's valence shell holds 0.97 s and 1.76 p electrons, of which the p orbital along the axis of Vzz holds 0.58 electrons, and the two across it 0.59 each on average. These counts move charge from anions to cations, so they compare only between sites with like neighbours, and to about 0.03 electron. In our tests an imbalance of under 0.2 electron followed the gradient poorly. In a few test crystals an s electron was worth about −19 mm/s of shift, and a p electron +1."]}, "run_times": {"this_property": ["r²SCAN single point with electric field gradients (18 atoms, 196 k-points): 26 s on 4 vCPUs (Intel Xeon).", "r²SCAN single point (18 atoms, 196 k-points): 41 s on 4 vCPUs (Intel Xeon).", "Together these used 4.5 vCPU-minutes."]}}